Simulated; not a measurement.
{"formula": "Pt2NiIn", "space_group": "P4/mmm", "property": "magnetocrystalline anisotropy and orbital moments", "method": {"name": "r²SCAN with spin–orbit coupling, in the projected form, by second variation, summed by tetrahedra", "program": "dft", "known_error": "On 20 ferromagnetic metals in our tests, given their measured structures and orders, it had the measured easy direction for 16 and the anisotropy constant within a factor of two for 10, but another order can reverse its sign. r²SCAN has no unique form for spins that can tilt. On 60 random magnets with small cells, in the DFT code but with smearing, older PAW data and coarser k-meshes, the spin–orbit part in its multicollinear form, which we trust less, differed from the projected form's by a median of 21%, and had the other sign for 6. In the projected form, second variation came within 10% of self-consistent runs for 56 of the 58 of those that had both."}, "notes": ["With so heavy an element, second variation can be a third off a self-consistent result.", "The anisotropy is for 0 K, and includes the dipolar energy. We haven't tested the orbital moments against measurements.", "The remaining notes are on the crystal's structure and ground state.", "r²SCAN can give a metal moments that are too large, or that the real one lacks, and can choose the wrong order."], "structure": {"cell": {"a": 3.974, "c": 3.842}, "sites": [["Pt", "2e", 0, 0.5, 0.5], ["Ni", "1a", 0, 0, 0], ["In", "1c", 0.5, 0.5, 0]], "relaxed_in": "r²SCAN", "starting_structure": "a calculated one from the Open Quantum Materials Database"}, "values": {"anisotropy_constant_MJ_per_m3": -5.61, "anisotropy_energy_meV_per_magnetic_atom": -2.1, "easy_plane_at_right_angles_to": "c", "direction_is_clear_of_the_k_point_error": true, "spin_magnetisation_T": 0.16, "orbital_moments_μB": {"spins along c": {"Pt": 0.031, "Ni": 0.018}, "spins along a": {"Pt": 0.033, "Ni": 0.004}}}, "ground_state": {"method": "r²SCAN", "program": "dft", "energy_above_hull_meV_per_atom": 40, "magnetic_order": "ferromagnetic"}, "notes_on_the_results": {"notes": ["Spin–orbit coupling is added to the collinear state by second variation. In r²SCAN the spin moments within atomic spheres are Pt 0.11, Ni 0.71 μB.", "The spins lie in the plane at right angles to c. Along c they cost 2.13 meV per magnetic atom more, so K = −5.61 MJ/m³, to within about 0.16 from the k-points and how they are summed.", "In meV per magnetic atom, the energy along a less that along c is made of −2.01 from spin–orbit coupling in second variation with smearing, −0.12 from removing the smearing and +0.00 from the dipolar fields between the atoms (without a sample's shape). Half the change in each element's spin–orbit energy is Pt −2.68, Ni +0.51, In +0.08. That splits what two elements cause together equally between them, and would add up to the first part if second order were exact.", "Orbital moments are means over a site's atoms, projected on orthogonalised (Löwdin) atomic orbitals, in second variation, and positive where parallel to the atom's spin.", "The anisotropy field 2|K|/M would be 90.4 T, but no field, magnetic hardness or energy product is given as a value where μ₀M is under 0.2 T.", "The dipolar part is summed over the spin density of the run without spin–orbit coupling. It leaves out each atom's field on itself, taking an atom to be all the points that lie nearest to it.", "In its projected form, r²SCAN sees the spin density only along the direction that is being tested, so a tilt of the spins away from that direction has no exchange field.", "The finest k-mesh has 18,522 points. The directions' energies are summed on it by tetrahedra, which have no smearing but converge more slowly with the k-mesh. The density, the spin and orbital moments and the elements' shares have a Gaussian smearing of 0.1 eV. The PAW data and the cutoff, of 627 eV, are the defaults of the DFT code."]}, "run_times": {"this_property": ["r²SCAN single point (4 atoms, 686 k-points, spin-polarised): 46 s on 4 vCPUs (Intel Xeon).", "NumPy and SciPy, dipolar sum over the spin density: 4 s on 4 vCPUs (Intel Xeon).", "r²SCAN single point with force-theorem magnetic anisotropy, continued from the converged state, 2 runs (4 atoms, 686 k-points, spin-polarised): 3.7 min (5,488-point k-mesh for the non-self-consistent bands) and 10 min (18,522-point k-mesh for the non-self-consistent bands) on 4 vCPUs (Intel Xeon).", "Together these used 59 vCPU-minutes."]}}